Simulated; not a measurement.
{"formula": "EuAg2Si2", "space_group": "I4/mmm", "property": "phonon-limited electrical resistivity", "method": {"name": "Harmonic phonons and their coupling to each spin's electrons by linear response in PBEsol, without spin–orbit coupling, and then the Boltzmann equation with the spins held in the ground state's order, whose result our own script scales to the converged plasma energies", "program": "dft", "known_error": "It leaves out magnons and disorder of the spins, and in our tests it gave 0.24 to 0.79 times the measured resistivities of seven magnets that are ordered at 300 K, and Fe's current a polarisation of 21%, against 77% measured in a film (arXiv:2412.20531), but no crystal in those tests has f electrons among its bands."}, "notes": ["The mesh of phonons stands for a supercell 11 Å wide.", "The resistivity that is given without an axis is the inverse of the conductivity's mean over directions, any mean free path is a mean too, and each plasma energy a root mean square.", "Magnons and disorder of the spins are left out. They add to the resistivity and mix the two spins' currents, the more so the nearer the ordering temperature is, which isn't calculated here. PBEsol treats the f electrons of Eu as ordinary band electrons, which is wrong where they are nearly localised.", "A magnet's phonons are interpolated plainly, with no correction from the mesh for the Fermi surface, which can put λ a fifth or more off.", "These numbers are for spins that are held in order, which can itself make directions differ. If the real crystal orders only below 300 K, or not at all, then at 300 K its current isn't polarised, and any disordered moments may scatter more than the phonons do.", "It's in PBEsol since we don't run r²SCAN's linear response on magnets.", "The remaining notes are on the crystal's structure and ground state.", "r²SCAN puts Eu's filled 4f levels too high, which narrows the gap of a compound of divalent Eu or closes it, and its volume can be 5% too small.", "r²SCAN can choose the wrong magnetic order in a metal."], "caution": "Some of these results are doubtful; see the notes after them.", "values": {"resistivity_300K_microohm_cm": 12, "principal_resistivity_300K_microohm_cm": [9.2, 12, 18], "current_weighted_mean_free_path_300K_nm": 16, "size_of_the_currents_spin_polarisation_percent": 0, "carriers_by_spin": {"each": {"plasma_energy_eV": 2.6, "states_at_fermi_level_per_eV_per_atom": 0.23, "electron_phonon_coupling_lambda": 0.13, "transport_electron_phonon_coupling": 0.15}}}, "structure": {"cell": {"a": 4.279, "c": 10.599}, "sites": [["Eu", "2a", 0, 0, 0], ["Ag", "4d", 0, 0.5, 0.25], ["Si", "4e", 0, 0, 0.3913]], "relaxed_in": "r²SCAN", "starting_structure": "a measured one from the Crystallography Open Database"}, "ground_state": {"method": "r²SCAN", "program": "dft", "energy_above_hull_meV_per_atom": 0, "magnetic_order": "antiferromagnetic"}, "notes_on_the_results": {"notes": ["The values aren't for the structure given, but for the one to which it relaxes again in PBEsol, where its volume is 4.0% smaller. The moments within its atoms' spheres are 2% below the ground state's.", "The two spins conduct alike along every direction, so the current isn't polarised.", "Any mean free path isn't scaled to the converged plasma energies, and its convergence wasn't checked. With an eighth of the points on the mesh for the Fermi surface, the resistivity differs by up to 4%. For any spin that carries much of the current, the full mesh's density of states is within 3% of the converged one. The phonons' own mesh wasn't refined. The phonons were calculated directly at none of the wavevectors that would double the magnetic cell, so an instability there could be missed."]}, "run_times": {"this_property": ["PBEsol single point (10 atoms, 60 k-points, spin-polarised): 14 s on 4 vCPUs (Intel Xeon).", "PBEsol single point (10 atoms, 480 k-points, spin-polarised): 14 s on 16 vCPUs (Intel Xeon).", "PBEsol relaxation (10 atoms, 240 k-points, spin-polarised, 6 steps): 14 s on 16 vCPUs (Intel Xeon).", "PBEsol DFPT electron–phonon coupling with its ground state and Boltzmann resistivity (10 atoms, 243 k-points, 9-point q-mesh, 4,608-point fine k- and q-mesh, spin-polarised): 2.7 h on 60 vCPUs (Intel Xeon).", "Together these used 161 vCPU-hours."]}}